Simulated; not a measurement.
{"formula": "MnRuP", "space_group": "P2_1/c", "property": "altermagnetism and spin splitting", "method": {"name": "r²SCAN", "program": "dft", "known_error": "Its classing of a given order agreed with a second analysis for all 137 antiferromagnets in our tests, so it is as sure as the calculated order and structure."}, "notes": ["The remaining notes are on the crystal's structure and ground state.", "r²SCAN can give a metal moments that are too large, or that the real one lacks, and can choose the wrong order."], "caution": "Some of these results are doubtful; see the notes after them.", "values": {"is_altermagnet": false, "largest_spin_moment_within_a_sphere_μB": 2.81, "best_other_order_less_best_altermagnet_meV_per_magnetic_atom": null}, "structure": {"cell": {"a": 3.803, "b": 5.757, "c": 7.613, "beta": 115.1}, "sites": [["Mn", "4e", 0.1929, 0.1362, 0.4443], ["Ru", "4e", 0.3949, 0.5239, 0.6646], ["P", "4e", 0.1416, 0.7389, 0.3743]], "relaxed_in": "r²SCAN", "starting_structure": "a calculated one from the Open Quantum Materials Database"}, "ground_state": {"method": "r²SCAN", "program": "dft", "energy_above_hull_meV_per_atom": 212, "magnetic_order": "antiferromagnetic"}, "notes_on_the_results": {"notes": ["In the calculated order, spins are parallel out to 2.53 Å, and opposed in all of the Mn–Mn pairs at 2.64 Å and in all at 3.80 Å. The real crystal's pattern can be another.", "It isn't an altermagnet, since a translation takes one spin's atoms to the other's, which makes the two spins' bands the same at every k-point. Of the orders that were searched, the best altermagnet lies within 4 meV per Mn of it, which is too close to rank. That compares the best order of each sort on the structure and k-points of the search's rougher runs, and so leaves out what each gains by relaxing.", "The remaining notes are on the crystal's structure and ground state.", "The crystal's relaxation began in space group Pnma with 12 atoms in the primitive cell, and didn't keep that symmetry.", "The crystal lies 212 meV per atom above another structure of this formula, one built by analogy with a form of MnFeP, in space group Pnma.", "Against the structure on which the magnetic orders were first compared, the lowest one's relaxation strains the crystal by up to 4.7% and shifts atoms by up to 0.08 Å."]}}